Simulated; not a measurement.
{"formula": "TiF4", "space_group": "I4/mmm", "property": "spin–orbit splittings at the band edges", "method": {"name": "r²SCAN with spin–orbit coupling", "program": "dft", "known_error": "In our tests on 11 semiconductors with no atom heavier than tellurium, r²SCAN's split-off energies were typically 5% under the measured ones (in Carrier and Wei, arXiv:cond-mat/0403409), while its gaps are usually too narrow, and its spin splittings have had only one test against measurement (Sakano et al., arXiv:1205.3005)."}, "notes": ["The bands, and so the gap, were made self-consistent with spin–orbit coupling, with no atom moved.", "The crystal has an inversion, which with time reversal keeps every level twofold, so no band's spins are split.", "Coordinates of k are in the reciprocal axes of the conventional cell.", "The remaining notes are on the crystal's structure and ground state.", "The gap of a halide in r²SCAN+rVV10 is typically 25 to 35% too narrow, by our tests."], "caution": "The crystal's structure or ground state is in some doubt; see the notes after the results.", "structure": {"cell": {"a": 3.871, "c": 7.843}, "sites": [["Ti", "2a", 0, 0, 0], ["F", "4c", 0, 0.5, 0], ["F", "4e", 0, 0, 0.2269]], "relaxed_in": "r²SCAN+rVV10", "starting_structure": "a calculated one from the Alexandria database"}, "values": {"r²SCAN_gap_without_the_coupling_eV": 3.43, "r²SCAN_gap_with_the_coupling_eV": 3.43, "valence_top_at": "zone-boundary point k = (0.5, 0.5, 0)", "conduction_bottom_at": "Γ", "valence_spin_splitting_meV": 0, "valence_spin_splitting_coefficient_α_eV_Å": 0, "conduction_spin_splitting_meV": 0, "conduction_spin_splitting_coefficient_α_eV_Å": 0}, "ground_state": {"method": "r²SCAN+rVV10", "program": "dft", "energy_above_hull_meV_per_atom": 48, "magnetic_order": "none"}, "notes_on_the_results": {"notes": ["Without the coupling, neither edge is a threefold level that lies clear of the other bands, so no split-off energy is given.", "The remaining notes are on the crystal's structure and ground state.", "The crystal lies 48 meV per atom above another structure of this formula, one from our own calculations in space group P-42_1m.", "Another structure of this formula, one from the Materials Project in space group Pnma, lies 39 meV per atom below the crystal."]}, "run_times": {"this_property": ["r²SCAN single point, 2 runs (5 atoms): 4 s (147 k-points) and 5 s (600 k-points) on 4 vCPUs (Intel Xeon).", "r²SCAN single point with band energies, 2 runs (5 atoms, 147 k-points): 5 s (bands at 99 k-points) and 5 s (bands at 7 k-points) on 4 vCPUs (Intel Xeon).", "r²SCAN+SOC single point with band energies (5 atoms, 147 k-points, with a search for the band edges over many further k-points): 22 s on 4 vCPUs (Intel Xeon).", "Together these used 2.7 vCPU-minutes."]}}